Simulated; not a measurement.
{"formula": "Sc3PdAl3Ge2", "space_group": "P-62m", "property": "Bader charges", "method": {"name": "r²SCAN, with Bader's analysis of the density", "program": "our DFT code", "known_error": "In our tests on over 100 crystals, our DFT code's and VASP's mean charges of an element differed by 0.01 e in the median, and by about 0.3 e at most, in perchlorates, where our DFT code's match a calculation with all the electrons."}, "notes": ["A Bader charge is not an oxidation state: in a salt it's usually smaller, and in an alloy it also counts how the atoms share the space.", "Our own script averages the atoms' charges, and gives any maximum of the density on a bond between two like atoms of a non-metal or metalloid to those atoms.", "Electrons between the atoms, as in an electride, count as an atom's unless the density has a maximum there."], "values": {"mean_charges_e": {"Sc": 1.5, "Pd": -3.43, "Al": 1.28, "Ge": -2.46}, "mean_basin_volumes_Å3": {"Sc": 11.7, "Pd": 31.7, "Al": 10.4, "Ge": 29.6}}, "structure": {"cell": {"a": 6.679, "c": 4.069}, "sites": [["Sc", "3f", 0.4176, 0, 0], ["Pd", "1a", 0, 0, 0], ["Al", "3g", 0.7607, 0, 0.5], ["Ge", "2d", "1/3", "2/3", 0.5]], "relaxed_in": "r²SCAN", "starting_structure": "a calculated one from the Open Quantum Materials Database"}, "ground_state": {"method": "r²SCAN", "program": "our DFT code", "energy_above_hull_meV_per_atom": 0, "magnetic_order": "none"}, "run_times": {"this_property": ["Our DFT code, r²SCAN single point with Bader charges (9 atoms, 768 k-points): 27 s on 4 vCPUs (AMD EPYC)."]}}